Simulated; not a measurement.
{"material": "MnAs on GaN(000-1)", "family": "contacts to nitride semiconductors", "design": {"semiconductor": "GaN", "face": "(000-1)", "contact": "MnAs"}, "method": "Our DFT code. The contact is strained by up to 7% to fit the semiconductor's face, in up to eight orientations. For each, the learned potential PET-MAD searches where the two crystals end and how their outer atoms lie. Cells are ranked by its interface energy plus its energy for straining 1 nm of the contact. The lowest four, of those within 0.4 J/m² of the lowest, are relaxed in r²SCAN with PAW at 480 eV. Each alternates semiconductor and contact, with no vacuum and two interfaces, which are searched separately. Unless the face is polar, its barrier is the mean of the two. The electrostatic potential in the semiconductor's middle places the bulk's HSE06 band edges against r²SCAN's Fermi level, and the result is the mean over the cells. A cell's k-mesh is shifted to leave out the zone's centre and its other high-symmetry points, so that r²SCAN's narrow gap holds the Fermi level back less. VASP supplied the edges' small steps from the k-mesh to the true extrema, and the valence edge's rise by spin–orbit coupling.", "check_against_measurements": {"summary": "This method failed its comparison with measurements on such contacts. Against published electron barriers of 13 contacts on GaN and AlN, it was 1.16 eV off (root mean square), though studies of n-type and p-type layers differ by more than that among themselves. Within one study, the difference between two contacts was 1.00 eV off, which is worse than the 0.42 eV of predicting none. AlGaN₂, BN, most compounds and interface energies are unchecked. That comparison came before the search was made to favour stoichiometric faces, and a rerun of most of its cases was still worse than predicting none. The calculated gaps of GaN and AlN are 3.15 and 5.61 eV, against a measured 3.43 (Liu et al., MRS Proceedings) and 6.02 (Physical Review B 82, 075208, 2010). So these values are this method's, and aren't known to be a real contact's.", "properties": {}}, "no_result": "1 of its 1 cells gave no result, as their electrons didn't reach self-consistency, their distances or energies were impossible, or their runs were lost.", "run_times": ["structure search with the learned potential PET-MAD (105 atoms): 758 s on 16 vCPUs (AMD EPYC).", "r²SCAN relaxation in our DFT code (105 atoms): 6,005 s on 16 vCPUs (Intel Xeon).", "a step, with no result: 37,500 s on 16 vCPUs (Intel Xeon)."]}